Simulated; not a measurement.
{"formula": "BaMg2Sn2O7", "space_group": "I4/mmm", "property": "relaxed structure and formation energy", "method": {"name": "r²SCAN", "program": "dft", "known_error": "On oxides and halides in our tests, it missed measured formation enthalpies by 0.07 eV per atom and volumes by 1% on average. Its competing phases and elements may have used one too. Put on one zero, their energies agreed within 0.13 meV per atom in nine of ten, but about one magnetic run in fifty ended in another state."}, "notes": ["A learned potential took the relaxation's first steps, and DFT finished it. No distortion of lower symmetry was looked for, except any that an order of spins or orbitals brings, so the crystal may be unstable against one.", "The values with spin–orbit coupling rest on a further run, with no atom moved. All the others leave it out.", "The hull is built from a list of measured and predicted phases of these elements, in the same method. Most of those were relaxed by a learned potential and then loosely by DFT, which in a few left the potential's cell as it was.", "A label such as O1 counts that element's sites, in the structure's order.", "The formation energy is relative to bcc Ba, hcp Mg, grey Sn and O₂ molecules.", "Our list of phases has no other structure of this formula, so none was compared.", "The gap of an oxide of Zn, Cd, In or tetravalent Sn in r²SCAN is often half the real one."], "structure": {"cell": {"a": 4.144, "c": 17.229}, "sites": [["Ba", "2a", 0, 0, 0], ["Mg", "4d", 0, 0.5, 0.25], ["Sn", "4e", 0, 0, 0.3826], ["O", "2b", 0, 0, 0.5], ["O", "4e", 0, 0, 0.2639], ["O", "8g", 0, 0.5, 0.1228]], "relaxed_in": "r²SCAN", "before_relaxation": {"source": "a calculated one from the Alexandria database", "space_group": "I4/mmm", "cell": {"a": 4.202, "c": 17.44}, "sites": [["Ba", "2a", 0, 0, 0], ["Mg", "4d", 0, 0.5, 0.25], ["Sn", "4e", 0, 0, 0.3826], ["O", "2b", 0, 0, 0.5], ["O", "4e", 0, 0, 0.2639], ["O", "8g", 0, 0.5, 0.1232]]}}, "values": {"formation_energy_eV_per_atom": -2.447, "energy_above_hull_meV_per_atom": 44, "cohesive_energy_eV_per_atom": 5.1, "band_gap_eV": 2.21, "gap_is_direct": false, "least_direct_gap_eV": 2.98, "density_g_per_cm3": 6.01, "volume_Å3_per_atom": 12.33, "magnetic_order": "none", "formation_energy_with_spin_orbit_eV_per_atom": -2.443, "band_gap_with_spin_orbit_eV": 2.21, "least_direct_gap_with_spin_orbit_eV": 2.96, "dimensions_of_bonding": 3, "is_polar": false, "nearest_neighbours_Å": {"Sn–O": 2.02, "Mg–O": 2.09, "Ba–O": 2.93}, "neighbours": {"Ba": "12 O (4 at 2.93 and 8 at 2.96 Å) [BaO₁₂ cuboctahedron]", "Mg": "6 O (4 at 2.09 and 2 at 2.19 Å) [MgO₆ octahedron, angles 83 to 97°]", "Sn": "6 O (1 at 2.02, 1 at 2.05 and 4 at 2.07 Å) [SnO₆ octahedron]", "O1": "2 Sn at 2.02 Å (180° apart) and 4 Ba at 2.93 Å", "O2": "1 Sn at 2.05 Å and 4 Mg at 2.09 Å", "O3": "2 Sn at 2.07 Å, 1 Mg at 2.19 Å and 2 Ba at 2.96 Å"}, "shortest_distances_of_other_pairs_Å": {"Mg–Mg": 2.93, "Mg–Sn": 3.08, "Ba–Sn": 3.56}, "lowest_mixture_of_other_formulas": [{"formula": "Mg2SnO4", "space_group": "P4_122", "share_of_atoms": 0.583, "formation_energy_eV_per_atom": -2.511, "structure_is_from": "Alexandria"}, {"formula": "BaSnO3", "space_group": "Pm-3m", "share_of_atoms": 0.417, "formation_energy_eV_per_atom": -2.463, "structure_is_from": "the Materials Project"}], "energy_above_that_mixture_meV_per_atom": 44}, "notes_on_the_results": {"notes": ["Through its 12 O, Ba shares faces with 4 Ba and 8 Sn, and corners with 4 Ba and 8 Mg. Through its 6 O, Mg shares edges with 4 Mg and 4 Sn, and corners with 4 Ba and 4 Mg (Mg–O–Mg 167°). Through its 6 O, Sn shares faces with 4 Ba, edges with 4 Mg, and corners with 5 Sn (Sn–O–Sn 175 to 180°).", "No moments survive from a start with parallel spins.", "The band gap is indirect, from the zone-boundary point k = (0.5, 0.5, 0) to Γ. The least direct gap lies at Γ. Here k is in the reciprocal axes of the conventional cell."]}, "run_times": {"relaxation_and_ground_state": ["The learned potential PET-MAD, first guess at the structure, which DFT may not use (12 atoms): 15 s on 4 vCPUs (AMD EPYC).", "r²SCAN single point, 3 runs (12 atoms): from 7 s (75 k-points) to 10 s (64 k-points, spin-polarised) on 4 vCPUs (AMD EPYC), summing to 26 s.", "r²SCAN relaxation (12 atoms, 64 k-points, 4 steps): 9 s on 4 vCPUs (AMD EPYC).", "r²SCAN single point with band energies, 2 runs (12 atoms, 64 k-points): 6 s (bands at 7 k-points) and 11 s (bands at 55 k-points) on 4 vCPUs (AMD EPYC).", "r²SCAN+SOC single point with band energies (12 atoms, 75 k-points, bands at 9 k-points): 14 s on 4 vCPUs (AMD EPYC).", "Together these used 5.4 vCPU-minutes."]}}